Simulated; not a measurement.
{"formula": "NpPO4", "space_group": "P2_1/c", "property": "effective masses", "method": {"name": "r²SCAN without spin–orbit coupling or phonons, as the bare bands' conductivity masses, averaged over each edge's carriers at 300 K", "program": "The DFT code and BoltzTraP2 26.3.1"}, "notes": ["A carrier's mass is the harmonic mean over directions.", "The distance to the next band is the least at one k-point, among the states within 0.1 eV of the edge.", "The moments are held in their order, which a real crystal may have lost at 300 K. Another order, even of nearly the same energy, can halve or double a heavy mass.", "Values are capped at 50 mₑ. A heavier mass is only rough, and the interpolation's noise can make it far too light.", "In reality an actinide's 5f bands are much changed by spin–orbit coupling and by correlation, which are left out, so the figures for any edge that is made of them are only a rough guide.", "Coordinates of k are in the reciprocal axes of the conventional cell.", "The remaining notes are on the crystal's structure and ground state.", "A partly filled 5f shell has several states in r²SCAN, and a calculation can end in one that is up to 0.1 eV per atom above the lowest, with another gap and another ranking of the magnetic orders.", "The ground state's moments on neptunium are the spins alone, without the orbital moments that spin–orbit coupling brings. The real moments on neptunium, and their order, may be quite different, or they may vanish.", "r²SCAN puts the filled 5f levels of neptunium too high and the empty ones too low, so the real gap may be much wider than r²SCAN's, as it was by 1.5 to 2 eV in our tests of three dioxides.", "With spin–orbit coupling a gap in r²SCAN is usually too narrow, so it needn't be nearer the real one than the gap without.", "r²SCAN can choose the wrong magnetic order, or give one to a crystal that really has none."], "caution": "Some of these results are doubtful; see the notes after them.", "structure": {"cell": {"a": 6.468, "b": 7.032, "c": 8.209, "beta": 126.41}, "sites": [["Np", "4e", 0.1826, 0.1645, 0.2834], ["P", "4e", 0.3074, 0.6642, 0.1945], ["O", "4e", 0.1151, 0.6681, 0.6172], ["O", "4e", 0.196, 0.5069, 0.2521], ["O", "4e", 0.3301, 0.6062, 0.0248], ["O", "4e", 0.417, 0.2164, 0.1286]], "relaxed_in": "r²SCAN", "starting_structure": "a guess, made by putting other elements into another crystal's structure, and relaxing or resizing it with learned potentials"}, "values": {"electron_mass_mₑ": "over 50", "electron_masses_by_direction_mₑ": {"at 12° from the normal to the bc plane": 39, "at 12° from c": "over 50", "along b": "over 50"}, "electron_density_of_states_mass_mₑ": 34, "effective_density_of_conduction_states_at_300_K_per_cm3": 4.9e+21, "conduction_bottom_at": "near k = (0.36, 0.5, −0.73)", "distance_to_the_next_conduction_band_of_its_spin_eV": 0.0, "hole_mass_mₑ": 41, "hole_masses_by_direction_mₑ": {"along b": 31, "at 15° from c": 34, "at 15° from the normal to the bc plane": "over 50"}, "hole_density_of_states_mass_mₑ": 28, "effective_density_of_valence_states_at_300_K_per_cm3": 3.6e+21, "valence_top_at": "zone-boundary point k = (0, 0.5, 0.5)", "distance_to_the_next_valence_band_of_its_spin_eV": 0.0}, "ground_state": {"method": "r²SCAN", "program": "dft", "energy_above_hull_meV_per_atom": 0, "magnetic_order": "antiferromagnetic"}, "notes_on_the_results": {"notes": ["Electrons, whose edge lies at a point near k = (0.36, 0.5, −0.73): 38.7 mₑ at 12° from the normal to the bc plane, 77 at 12° from c and 150 along b, with a harmonic mean of 66. Their density-of-states mass, with all bands and valleys, is 33.6 mₑ. At the edge's own wavevector, the next band of its spin lies 0.05 eV higher. Among the states within 0.1 eV of the edge, that vertical distance falls to zero.", "Holes, whose edge lies at the zone-boundary point k = (0, 0.5, 0.5): 30.9 mₑ along b, 33.7 at 15° from c and 87 at 15° from the normal to the bc plane, with a harmonic mean of 40.8. Their density-of-states mass, with all bands and valleys, is 27.6 mₑ. Two bands of one spin meet at the edge, to within 5 meV.", "HSE06 puts the conduction bottom at zone-boundary point k = (0.5, 0.5, 0), so the electrons' masses may differ from these.", "The gap of these bands, 1.98 eV, is well under HSE06's, 3.93, so their edges may be other states than the real ones, or have other shapes.", "The interpolation failed our checks on a uniform k-mesh of 180 points, so these masses are from one of 504, with any finer points near the band edges."], "on_the_method": {"known_error": "We have no test on magnets or on bands as narrow as its electrons' and holes', whose masses depend strongly on the functional, and whose real carriers often hop as small polarons."}}, "run_times": {"this_property": ["r²SCAN single point with band energies, 10 runs (24 atoms, 126 k-points, spin-polarised): from 90 s (bands at 62 k-points) to 8.3 min (bands at 320 k-points) on 16 vCPUs, summing to 51 min.", "BoltzTraP2, band interpolation and Boltzmann transport, 2 runs (24 atoms, 28 bands): 8 s (69 irreducible k-points) and 8 s (768 irreducible k-points) on 4 vCPUs (AMD EPYC).", "Together these used 14 vCPU-hours."]}}